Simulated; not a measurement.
{"material": "Y(0001) on CaF₂(111) (fluorite structure)", "family": "metal films on oxides and halides", "design": {"metal": "Y(0001)", "substrate": "CaF2(111)"}, "interface": "Y(0001) on CaF₂(111) (fluorite structure)", "metal_structure": "hcp", "model": "A clean film on a clean face, at 0 K. It is strained to a common cell with at least six of its atoms to a layer, and never to a smaller one or a multiple of that, even where the two lattices match, so it usually meets the face at many different sites. The work of adhesion is the work to part them, or twice the metal's surface energy if that is less. The contact angle follows from it by the Young–Dupré equation.", "method": "r²SCAN+rVV10 with PAW at 450 eV, in the DFT code. The learned potential PET-MAD searched for the face's reconstruction and the film's placing, and DFT relaxed the lowest that it found, with the ceramic's lower half held and the film's outer layers rigid. There is no dipole correction. Each material's crystal and surface energy, and an insulator's band edges, were calculated once beforehand, and aren't among this design's timed runs.", "check_against_measurements": {"summary": "The work of adhesion was compared with published wetting, mostly read at second hand (Harding 1970, Ogino 1973, Li 1992, Gladkikh 2015, and others). Nearly all is of liquid drops, whose works were divided by 0.78, the median ratio of the liquids' measured tensions to the calculated surface energies. On 46 pairs, changes were 0.73 J/m² off, against 0.84 for predicting none, but changes of substrate alone were no better than predicting none, and Fe, Co and Ni on silica came out about 1 J/m² too low. So the least change is supported only for a change of metal. A single contact angle, fitted to all pairs, does better, at 0.60. Pairs that reacted in the laboratory were left out, though some are allowed here, such as Ti on MgO. The angle was not scored, and the height and the barrier are unchecked. Three pairs that were found later, on Y₂O₃ and BaTiO₃, were missed by 0.4 to 0.6 J/m², and leave those figures nearly as they are. Only 16 of the listed crystals were compared, so the rest are unchecked, as are films of Sb, Bi and compounds.", "properties": {"work of adhesion": {"bar": "missed, with an error in a change of 0.73 J/m² where at most 0.45 was allowed, and 73% of signs right where 80% were needed", "least_change_taken_as_resolved": "0.8 J/m²"}}, "failed": {"a work of adhesion's change between two substrates": "an error in a change of 0.68 J/m², against a bar of 0.45 and 0.60 for predicting no change"}}, "known_limit": "The work to part is the strained film's, while the metal's surface energy is the unstrained one. The contact angle, the cap on the work of adhesion and any interface energy therefore mix the two, and may be biased where the strain changes the film's area by over 5%, as it does in this cell. The size of that bias wasn't calculated.", "caution": "Some of these results are doubtful; see the notes after them.", "work_of_adhesion_J_per_m2": 0.74, "work_to_part_J_per_m2": 0.74, "work_to_part_before_sides_relax_J_per_m2": 1.07, "work_to_part_by_PET_MAD_J_per_m2": 0.82, "given_back_as_sides_relax_J_per_m2": {"film": 0.32, "ceramic": 0.01}, "contact_angle_degrees": 113, "metal_surface_energy_J_per_m2": 1.21, "ceramic_surface_energy_mean_of_both_faces_J_per_m2": 0.6, "first_layer_above_highest_ceramic_atom_angstrom": 2.3, "first_layer_to_nearest_ceramic_atom": {"Y–F": {"least_angstrom": 2.29, "mean_angstrom": 2.32, "film_atoms": 7, "film_atoms_near_the_least": 7, "near_means_within_angstrom": 0.35}, "Y–Ca": {"least_angstrom": 3.7, "mean_angstrom": 3.78, "film_atoms": 7, "film_atoms_near_the_least": 7, "near_means_within_angstrom": 0.35}}, "in_the_top_angstrom_of_a_cell_of_the_bare_face": "1 F and 1 Ca", "area_angstrom2": 88.9, "film_principal_strains": [0.0445, 0.0445], "angle_as_laid_between_film_shortest_in_plane_bond_and_face_shortest_repeat_degrees": 21.8, "k_mesh": [3, 3, 1], "electron_barrier_with_HSE06_edges_eV": 1.83, "ceramic_HSE06_gap_on_its_mesh_eV": 9.53, "barrier_range_over_the_middle_atoms_eV": 0.17, "barrier_definition": "The bulk's HSE06 conduction edge, lined up on the electrostatic potential at the slab's middle atoms, less the slab's r²SCAN+rVV10 Fermi level. The range is the span of those atoms' line-ups. That span is between single sites of a thin, relaxed slab, and isn't the mean's error. In 173 test designs the innermost atoms alone moved the mean by at most about 0.25 eV.", "bulk_HSE06_and_r2SCAN_edges_seconds_on_16_CPUs": 4, "registry": "Every atom of the first layer ends atop one F of the ceramic, within 0.20 Å sideways.", "structure_relaxed_by_PET_MAD": {"cell_angstrom": [[-9.574, 3.317, 0.0], [-7.66, -6.633, 0.0], [0.0, 0.0, 29.896]], "elements": ["F", "F", "F", "F", "F", "F", "F", "Ca", "Ca", "Ca", "Ca", "Ca", "Ca", "Ca", "F", "F", "F", "F", "F", "F", "F", "F", "F", "F", "F", "F", "F", "F", "Ca", "Ca", "Ca", "Ca", "Ca", "Ca", "Ca", "F", "F", "F", "F", "F", "F", "F", "F", "F", "F", "F", "F", "F", "F", "Ca", "Ca", "Ca", "Ca", "Ca", "Ca", "Ca", "F", "F", "F", "F", "F", "F", "F", "Y", "Y", "Y", "Y", "Y", "Y", "Y", "Y", "Y", "Y", "Y", "Y", "Y", "Y", "Y", "Y", "Y", "Y", "Y", "Y", "Y", "Y", "Y", "Y", "Y", "Y", "Y", "Y"], "positions_angstrom": [[-9.57, -1.105, 5.5], [-7.655, 2.212, 5.5], [-5.74, -1.105, 5.5], [-11.485, -4.422, 5.5], [-1.91, -1.105, 5.5], [-7.655, -4.422, 5.5], [-13.4, -1.105, 5.5], [-11.488, -2.213, 6.313], [-9.573, 1.104, 6.313], [-7.658, -2.213, 6.313], [-5.743, 1.104, 6.313], [-3.828, -2.213, 6.313], [-9.573, -5.53, 6.313], [-15.318, -2.213, 6.313], [-13.402, -3.317, 7.116], [-11.487, -0.0, 7.116], [-9.572, -3.317, 7.116], [-7.657, -0.0, 7.116], [-5.742, -3.317, 7.116], [-3.827, -0.0, 7.116], [-17.232, -3.317, 7.116], [-11.489, -2.211, 8.659], [-9.574, 1.105, 8.659], [-7.659, -2.211, 8.659], [-5.744, 1.105, 8.659], [-3.829, -2.211, 8.659], [-9.574, -5.528, 8.659], [-15.319, -2.211, 8.659], [-13.404, -3.317, 9.454], [-11.489, 0.0, 9.454], [-9.574, -3.317, 9.454], [-7.66, 0.0, 9.454], [-5.745, -3.317, 9.454], [-3.83, 0.0, 9.454], [0.0, 0.0, 9.454], [-9.575, -1.105, 10.334], [-7.658, 2.211, 10.333], [-5.74, -1.106, 10.338], [-11.49, -4.42, 10.338], [-1.915, -1.105, 10.332], [-7.659, -4.417, 10.34], [-13.407, -1.109, 10.342], [-13.41, -3.318, 11.956], [-11.488, 0.001, 11.942], [-9.574, -3.306, 11.953], [-7.659, 0.003, 11.94], [-5.744, -3.312, 11.96], [-3.824, 0.002, 11.951], [-9.576, 3.32, 11.941], [-9.582, -1.1, 12.633], [-7.662, 2.206, 12.632], [-5.722, -1.1, 12.65], [-11.493, -4.418, 12.659], [-1.906, -1.099, 12.631], [-7.671, -4.399, 12.651], [-13.412, -1.121, 12.652], [-11.48, -2.202, 13.58], [-9.57, 1.104, 13.586], [-7.654, -2.159, 13.593], [-5.755, 1.107, 13.581], [-3.787, -2.228, 13.58], [-9.575, -5.53, 13.57], [-15.356, -2.228, 13.581], [-21.104, 0.98, 15.895], [-17.01, 1.345, 15.878], [-11.579, 4.522, 15.877], [-15.65, -2.158, 15.859], [-13.251, 0.831, 15.864], [-19.157, 4.418, 15.895], [-22.87, -2.18, 15.894], [-21.122, -1.133, 18.769], [-17.69, 0.029, 18.698], [-14.226, 1.907, 18.702], [-10.375, 3.071, 18.69], [-14.279, -2.028, 18.713], [-20.574, 2.785, 18.708], [-17.111, 4.033, 18.702], [-19.766, 0.611, 21.554], [-16.21, 2.032, 21.554], [-12.654, 3.454, 21.554], [-16.757, -1.758, 21.554], [-13.201, -0.337, 21.554], [-19.219, 4.401, 21.554], [-23.322, -0.811, 21.554], [-21.134, -1.126, 24.396], [-17.578, 0.295, 24.396], [-14.021, 1.716, 24.396], [-10.465, 3.138, 24.396], [-14.568, -2.074, 24.396], [-20.587, 2.664, 24.396], [-17.03, 4.085, 24.396]]}, "structure_relaxed_by_DFT": {"cell_angstrom": [[-9.574, 3.317, 0.0], [-7.66, -6.633, 0.0], [0.0, 0.0, 29.896]], "elements": ["F", "F", "F", "F", "F", "F", "F", "Ca", "Ca", "Ca", "Ca", "Ca", "Ca", "Ca", "F", "F", "F", "F", "F", "F", "F", "F", "F", "F", "F", "F", "F", "F", "Ca", "Ca", "Ca", "Ca", "Ca", "Ca", "Ca", "F", "F", "F", "F", "F", "F", "F", "F", "F", "F", "F", "F", "F", "F", "Ca", "Ca", "Ca", "Ca", "Ca", "Ca", "Ca", "F", "F", "F", "F", "F", "F", "F", "Y", "Y", "Y", "Y", "Y", "Y", "Y", "Y", "Y", "Y", "Y", "Y", "Y", "Y", "Y", "Y", "Y", "Y", "Y", "Y", "Y", "Y", "Y", "Y", "Y", "Y", "Y", "Y"], "positions_angstrom": [[-9.57, -1.105, 5.5], [-7.655, 2.212, 5.5], [-5.74, -1.105, 5.5], [-11.485, -4.422, 5.5], [-1.91, -1.105, 5.5], [-7.655, -4.422, 5.5], [-13.4, -1.105, 5.5], [-11.488, -2.213, 6.313], [-9.573, 1.104, 6.313], [-7.658, -2.213, 6.313], [-5.743, 1.104, 6.313], [-3.828, -2.213, 6.313], [-9.573, -5.53, 6.313], [-15.318, -2.213, 6.313], [-13.402, -3.317, 7.116], [-11.487, -0.0, 7.116], [-9.572, -3.317, 7.116], [-7.657, -0.0, 7.116], [-5.742, -3.317, 7.116], [-3.827, -0.0, 7.116], [-17.232, -3.317, 7.116], [-11.489, -2.211, 8.659], [-9.574, 1.105, 8.659], [-7.659, -2.211, 8.659], [-5.744, 1.105, 8.659], [-3.829, -2.211, 8.659], [-9.574, -5.528, 8.659], [-15.319, -2.211, 8.659], [-13.404, -3.317, 9.454], [-11.489, 0.0, 9.454], [-9.574, -3.317, 9.454], [-7.66, 0.0, 9.454], [-5.745, -3.317, 9.454], [-3.83, 0.0, 9.454], [0.0, 0.0, 9.454], [-9.572, -1.103, 10.245], [-7.662, 2.211, 10.244], [-5.738, -1.106, 10.243], [-11.489, -4.422, 10.243], [-1.912, -1.109, 10.244], [-7.661, -4.416, 10.243], [-13.406, -1.11, 10.245], [-13.414, -3.322, 11.801], [-11.488, -0.014, 11.798], [-9.572, -3.3, 11.798], [-7.644, 0.001, 11.798], [-5.739, -3.314, 11.806], [-3.812, -0.005, 11.797], [-9.58, 3.327, 11.797], [-9.582, -1.099, 12.591], [-7.659, 2.194, 12.59], [-5.708, -1.101, 12.587], [-11.49, -4.421, 12.574], [-1.893, -1.096, 12.587], [-7.674, -4.393, 12.584], [-13.41, -1.131, 12.591], [-11.489, -2.253, 13.413], [-9.574, 1.1, 13.38], [-7.635, -2.158, 13.402], [-5.707, 1.115, 13.401], [-3.775, -2.245, 13.396], [-9.598, -5.49, 13.403], [-15.374, -2.22, 13.389], [-21.085, 1.036, 15.748], [-17.078, 1.304, 15.694], [-11.528, 4.48, 15.73], [-15.534, -2.218, 15.67], [-13.262, 0.93, 15.682], [-19.146, 4.42, 15.71], [-22.928, -2.198, 15.736], [-21.136, -1.141, 18.694], [-17.696, 0.09, 18.667], [-14.182, 1.853, 18.682], [-10.41, 3.068, 18.64], [-14.377, -2.048, 18.71], [-20.584, 2.769, 18.657], [-17.108, 4.049, 18.653], [-19.778, 0.606, 21.476], [-16.222, 2.027, 21.476], [-12.666, 3.448, 21.476], [-16.769, -1.764, 21.476], [-13.213, -0.342, 21.476], [-19.231, 4.396, 21.476], [-23.334, -0.816, 21.476], [-21.146, -1.132, 24.318], [-17.59, 0.29, 24.318], [-14.033, 1.711, 24.318], [-10.477, 3.133, 24.318], [-14.58, -2.079, 24.318], [-20.599, 2.659, 24.318], [-17.042, 4.08, 24.318]]}, "notes_on_the_results": {"warnings": ["The first layer's atoms have moved sideways against one another by 1.2 Å in rms, so that layer has turned or rearranged under the rest of the film, and the results are for that structure. In PET-MAD this placing takes 0.82 J/m² to part, against a median of 0.82 for all 16."]}, "run_times": ["search of a film's placings with PET-MAD (91 atoms): 165 s on 16 vCPUs (AMD EPYC).", "r²SCAN+rVV10 relaxation of a slab, 5 runs (28 to 91 atoms): 35 to 472 s each on 16 vCPUs (AMD EPYC).", "r²SCAN+rVV10 levels of a slab (91 atoms): 48 s on 16 vCPUs (AMD EPYC)."]}